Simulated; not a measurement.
{"formula": "LiMnO(AsO4)", "space_group": "P-1", "property": "orbital make-up of the electronic states", "method": {"name": "r²SCAN+U (U = 1.7 eV on Mn), with Löwdin's projections of the states", "program": "our DFT code", "known_error": "In our tests on eleven compounds of Cr to Ni, VASP's U, which acts on other orbitals than our DFT code's, gave the d states 1 to 9 points more of the valence edge, in one made the lowest empty state another band's, and moved the d states' centre up by up to 0.4 eV and the anion's p down by up to 0.6 in the five where those were compared, while another choice of orbitals often changes a share by 10 to 60% of itself."}, "notes": ["Our DFT code projects the states on free atoms' orbitals, made orthogonal by Löwdin's method, and our own script averages over energy, so counts and shares are approximate.", "A shell's centre is the mean energy of the middle 80% of its filled states, over all its element's atoms, and its marks are the means around their 10% and 90% points. Its count includes its share of the bonds, so a formally empty shell has one too.", "What a shell has below the lowest energy that is counted, as in the 2s bands of N, O and F, is left out, so its count can be short.", "Energies are from the valence-band top, and states are counted down to −12 eV, or −17 for As 4s. A shell may have gaps between its marks, so its centre is a mean and needn't be a level. Weight in a distant band can pull a mark far out, and the centre too.", "The U lowers the filled states of the shell that it acts on and raises the empty ones, so these figures depend on its size.", "The shares of the highest filled and the lowest empty state are means over any states that are degenerate with them. Those within 0.3 eV can differ, since a flatter band nearby can outweigh that state.", "The rest of the states lies in shells that aren't named, such as most elements' outer s, or in no orbital, as between the atoms. Most metals' empty p shells aren't projected on, so their neighbours' counts and shares take in part of that weight.", "The remaining notes are on the crystal's structure and ground state.", "In our tests on oxides, the gap in r²SCAN with a U missed measured ones by 0.5 eV on average, and was about as often too wide as too narrow.", "r²SCAN+U can choose the wrong magnetic order, or give one to a crystal that really has none."], "values": {"filled_shells": {"Mn 3d": {"electrons_per_atom": 4.8, "centre_eV": -4.11, "lower_mark_eV": -6.2, "upper_mark_eV": -1.3}, "As 4s": {"electrons_per_atom": 0.5, "centre_eV": -9.53, "lower_mark_eV": -9.8, "upper_mark_eV": -7.3}, "As 4p": {"electrons_per_atom": 1.2, "centre_eV": -5.78, "lower_mark_eV": -6.8, "upper_mark_eV": -3.1}, "O 2p": {"electrons_per_atom": 5.0, "centre_eV": -3.23, "lower_mark_eV": -6.6, "upper_mark_eV": -0.9}}, "shares_within_0.3_eV_of_the_valence_band_top_percent": {"O 2p": 83, "Mn 3d": 15, "the rest": 2}, "shares_within_0.3_eV_of_the_conduction_band_bottom_percent": {"Mn 3d": 55, "O 2p": 33, "As 4p": 2, "As 4s": 2, "the rest": 7}, "shares_of_the_highest_filled_state_percent": {"O 2p": 87, "Mn 3d": 11, "the rest": 2}, "shares_of_the_lowest_empty_state_percent": {"Mn 3d": 57, "O 2p": 30, "As 4s": 3, "As 4p": 2, "the rest": 8}}, "structure": {"cell": {"a": 5.147, "b": 5.362, "c": 6.858, "alpha": 105.13, "beta": 102.8, "gamma": 106.8}, "sites": [["Li", "2i", 0.3355, 0.7257, 0.2915], ["Mn", "1a", 0, 0, 0], ["Mn", "1b", 0, 0, 0.5], ["As", "2i", 0.3095, 0.6741, 0.7584], ["O", "2i", 0.0319, 0.6512, 0.8552], ["O", "2i", 0.0962, 0.9435, 0.2541], ["O", "2i", 0.2946, 0.8593, 0.5908], ["O", "2i", 0.3008, 0.3617, 0.6143], ["O", "2i", 0.3867, 0.2022, 0.0329]], "relaxed_in": "r²SCAN+U (U = 1.7 eV on Mn)", "starting_structure": "a calculated one from the Materials Project"}, "ground_state": {"method": "r²SCAN+U", "program": "our DFT code", "energy_above_hull_meV_per_atom": 30, "magnetic_order": "antiferromagnetic"}, "run_times": {"this_property": ["Our DFT code, r²SCAN+U single point with density of states (32 atoms, 60 k-points, 594-point k-mesh for the density of states, spin-polarised): 3.4 min on 16 vCPUs (AMD EPYC)."]}}